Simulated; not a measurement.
{"formula": "K3La2PaSe6", "space_group": "C2/m", "property": "magnetic ground state among collinear orders", "method": {"name": "r²SCAN+rVV10", "program": "dft", "known_error": "On compounds of Ce, Yb and the actinides in our tests, it told rightly whether a magnet has a net moment or is an antiferromagnet in 29 of 41, and gave moments to 30 of 43 that have no magnetic order. Its competing phases and elements may have used any of our builds. Put on one zero, their energies agreed within 0.13 meV per atom in nine of ten, but about one magnetic run in fifty ended in another state."}, "notes": ["The moments are spins alone, and a site's is that within a sphere whose radius is about 0.4 of its atom's shortest bond.", "The values with spin–orbit coupling rest on a further run, with no atom moved and the spins started along c. All the others leave it out.", "Few compounds of Pa have been made, so a missing competing phase is likelier than usual.", "A partly filled 5f shell has several states in r²SCAN, and a calculation can end in one that is up to 0.1 eV per atom above the lowest, with another gap and another ranking of the magnetic orders.", "The moments on protactinium are the spins alone, without the orbital moment, which opposes the spin and is usually as large or larger. The real moments on protactinium, and their order, may be quite different, or they may vanish.", "r²SCAN puts the filled 5f levels of protactinium too high and the empty ones too low, which can close a gap.", "r²SCAN+rVV10 can give a metal moments that are too large, or that the real one lacks, and can choose the wrong order."], "caution": "Some of these results are doubtful; see the notes after them.", "values": {"magnetic_order": "antiferromagnetic", "kind_of_order_is_decided_in_this_method": true, "net_moment_μB_per_formula_unit": 0.0, "site_moments_μB": {"La": [0.05, -0.05], "Pa": [1.3, -1.3]}, "with_spin_orbit": {"sizes_of_spin_moments_μB": {"Pa": 1.14}}, "without_it_on_the_same_k_points": {"sizes_of_spin_moments_μB": {"Pa": 1.29}}, "list_of_orders": [{"order": "the ground state's order (spins opposed in none of the Pa–Pa pairs at 7.54 Å and all at 7.97 Å)", "energy_meV_per_magnetic_atom": -5.7}, {"order": "parallel spins", "energy_meV_per_magnetic_atom": 0}, {"order": "spins opposed in 2/3 of the Pa–Pa pairs at 7.54 Å and none at 7.97 Å", "energy_meV_per_magnetic_atom": 2.0}, {"order": "spins opposed in 2/3 of the Pa–Pa pairs at 7.54 Å and all at 7.97 Å", "energy_meV_per_magnetic_atom": 4.5}]}, "structure": {"cell": {"a": 7.535, "b": 13.066, "c": 7.967, "beta": 108.4}, "sites": [["K", "2a", 0, 0, 0], ["K", "4g", 0, 0.3308, 0], ["La", "4h", 0, 0.165, 0.5], ["Pa", "2d", 0, 0.5, 0.5], ["Se", "4i", 0.2501, 0, 0.7176], ["Se", "8j", 0.2331, 0.3376, 0.7158]], "relaxed_in": "r²SCAN+rVV10", "starting_structure": "a calculated one from the Alexandria database"}, "ground_state": {"method": "r²SCAN+rVV10", "program": "dft", "energy_above_hull_meV_per_atom": 26}, "notes_on_the_results": {"notes": ["By their coarse meshes of k-points, the list's energies can be several meV off.", "Spins are parallel out to 7.54 Å, and opposed in all of the Pa–Pa pairs at 7.97 Å and in all at 9.07 Å. The spins form alternating (001) layers, 7.6 Å apart. With its spins parallel, the net moment is 1.88 μB per formula unit, which counts the spin outside the spheres too.", "This is the lowest state found from eight collinear starts. The list's distances and energies, per Pa, are from rougher runs with fewer k-points, on the structure relaxed from parallel spins. With the full k-points, and relaxed only where that promised a gain, this state lies 4.0 meV per Pa below parallel spins. Relaxing this order promised next to no gain, so its structure is the one to which the parallel start relaxed. The list leaves out further states, from +10.9 up."]}}